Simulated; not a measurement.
{"formula": "AsTeS2", "space_group": "P1", "property": "surface energy and band edges", "of": {"face": "(0 1 0)", "terminations": ["S, with Te at 0.09 Å beneath it as cut", "S, with AsTe at 0.26 Å beneath it as cut"]}, "method": {"name": "r²SCAN+rVV10 on a slab, with HSE06 for the band edges that are marked so", "program": "dft", "known_error": "In our tests on ten faces, ionisation energies were on average 0.4 eV off in HSE06 and 0.8 in r²SCAN, and up to 1.1 and 1.7 too low (MgO), and seven faces' affinities 0.3 and 0.4 eV off on average, and up to 0.9 and 1.2; the surface energy is untested."}, "notes": ["Layers, chains or molecules can stay where the learned potential left them, with forces under the limit, so the outer atoms' moves are unsure.", "The cut breaks no bond between nearest neighbours.", "The slab's two sides differ, so its energy and stress are their means, and any pair of numbers is in the order of the terminations.", "The slab is bare and stoichiometric. A learned potential (PET-OMat) chose its cut and starting positions, from which r²SCAN+rVV10 relaxed it, with its middle held. A reconstruction may have been missed.", "The values leave out spin–orbit coupling.", "The remaining notes are on the crystal's structure and ground state.", "Without spin–orbit coupling, a narrow gap in r²SCAN+rVV10 of a compound of Sb, Te, Hg or Tl can be too wide as well as too narrow."], "caution": "The crystal's structure or ground state is in some doubt; see the notes after the results.", "values": {"mean_surface_energy_J_per_m2": 0.14, "cleavage_energy_meV_per_A2": 17.8, "ionisation_energy_eV": [5.02, 5.28], "electron_affinity_eV": [3.98, 4.24], "ionisation_energy_hse06_eV": [5.24, 5.52], "electron_affinity_hse06_eV": [3.74, 4.02], "mean_tensile_surface_stress_averaged_over_directions_N_per_m": -0.2, "outer_atoms_move_out_from_slab_middle_A": [{"S": -0.13}, {"S": 0.03}]}, "structure": {"cell": {"a": 4.69, "b": 5.939, "c": 8.719, "alpha": 89.66, "beta": 103.19, "gamma": 80.17}, "sites": [["As", "1a", 0, 0, 0], ["As", "1a", 0.5466, 0.5729, 0.9032], ["Te", "1a", 0.1505, 0.0388, 0.4336], ["Te", "1a", 0.3268, 0.5675, 0.4662], ["S", "1a", 0.1591, 0.5255, 0.7042], ["S", "1a", 0.2487, 0.6364, 0.0786], ["S", "1a", 0.58, 0.9339, 0.8266], ["S", "1a", 0.7599, 0.0536, 0.1997]], "relaxed_in": "r²SCAN+rVV10", "starting_structure": "a calculated one from the Alexandria database", "slab": {"atoms": 32, "thickness_A": 23.4, "surface_cell": {"a": 4.69, "b": 8.91, "gamma": 72.4}}}, "ground_state": {"method": "r²SCAN+rVV10", "program": "dft", "energy_above_hull_meV_per_atom": 63, "magnetic_order": "none"}, "notes_on_the_results": {"notes": ["The remaining notes are on the crystal's structure and ground state.", "The crystal's relaxation moved far from the starting structure.", "Started from a learned potential's guess instead, DFT relaxes the crystal into another form, with space group P1 and 29.14 Å³ per atom, which is 13 meV per atom lower, and which the energy above the hull doesn't count."]}, "run_times": {"this_property": ["The learned potential PET-OMat, first guess at the structure, which DFT may not use (8 atoms): 16 s on 4 vCPUs (AMD EPYC).", "The learned potential PET-OMat, screening and relaxations of candidate slabs, 3 runs (at most 128 atoms): from 66 s (1 face) to 4.7 min (15 faces) on 16 vCPUs (AMD EPYC), summing to 7.1 min.", "r²SCAN+rVV10 single point, 25 runs: from 7 s (16 atoms, 3×3×3 k-mesh) to 4.0 min (80 atoms, 28 k-points, cell with vacuum) on 16 vCPUs (AMD EPYC), summing to 24 min.", "r²SCAN+rVV10 single point, 3 runs: from 13 s (8 atoms, 63 k-points) to 22 s (24 atoms, 6 k-points, cell with vacuum) on 4 vCPUs (AMD EPYC), summing to 52 s.", "r²SCAN+rVV10 relaxation in a fixed cell, 7 runs (cell with vacuum): from 24 s (32 atoms, 8 k-points, 4 steps) to 3.5 min (80 atoms, 6 k-points, 10 steps) on 16 vCPUs (AMD EPYC), summing to 10 min.", "r²SCAN+rVV10 single point with band energies, 3 runs (cell with vacuum): from 59 s (48 atoms, 9 k-points, bands at 20 k-points) to 4.0 min (80 atoms, 12 k-points, bands at 17 k-points) on 16 vCPUs (AMD EPYC), summing to 6.0 min.", "r²SCAN+rVV10 single point with band energies, 2 runs (8 atoms, bands at 1 k-point): 11 s (32 k-points) and 17 s (72 k-points) on 4 vCPUs (AMD EPYC).", "HSE06 single point with band energies (8 atoms, 72 k-points, bands at 4 k-points): 39 s on 16 vCPUs (AMD EPYC).", "HSE06 single point, 2 runs (cell with vacuum): 49 s (24 atoms, 6 k-points) and 2.5 min (48 atoms, 4 k-points) on 16 vCPUs.", "Together these used 14 vCPU-hours.", "These runs were for 5 cuts of its faces together."]}}